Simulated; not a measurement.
{"defect": "a vacancy of Ga", "place": "6.2 Å into the GaN from interface 1, the Ga face, (0001), of GaN under Al₀.₂₅Ga₀.₇₅N", "stack": "Al₀.₂₅Ga₀.₇₅N on GaN(0001)", "series": ["the Ga vacancy in a stack of Al₀.₂₅Ga₀.₇₅N on GaN(0001), by its depth at interface 1, the Ga face, (0001), of GaN under Al₀.₂₅Ga₀.₇₅N", "the Ga vacancy in a stack of Al₀.₂₅Ga₀.₇₅N on GaN(0001), by its depth at interface 2, the N face, (000-1), of GaN against Al₀.₂₅Ga₀.₇₅N", "the vacancy at site 85 in a stack of Al₀.₂₅Ga₀.₇₅N on GaN(0001), and in stacks of the same bonding, by the barrier's share of Al"], "model": "The clean cell has 320 atoms and is 12.7 × 11.0 Å in the plane. It repeats 13 Å of GaN and 13 Å of Al₀.₂₅Ga₀.₇₅N, with no vacuum. The cell is a coherent (0001) superlattice of 13 Å of GaN and 13 Å of Al₀.₂₅Ga₀.₇₅N, with GaN's r²SCAN lattice constant in the plane (a = 3.184 Å). The Al₀.₂₅Ga₀.₇₅N is stretched by 0.7%. An alloy is ordered, so that each site's four neighbours have their sublattice's mean composition, and its band edges differ somewhat from a random one's. The stack has no carriers to screen its interfaces' polarisation charges, so each layer has a field, and there is no electron gas. It was built from the ideal lattices, and r²SCAN relaxed its atoms and its period.", "method": "Plane-wave PAW DFT in our DFT code, with waves that fade out about a cutoff of 510 eV and end at 561, the one k-point (¼, ¼, ¼) and 0.01 eV of Gaussian smearing. The meta-GGA r²SCAN and the screened hybrid HSE06 each relaxed all the atoms, at a fixed lattice. The learned potential PET-MAD, which knows no charge, relaxed 86 starts near this site and proposed 32 forms. Rough neutral single points, and then the relaxed states' orbitals, suggested which charges could be stable with the Fermi level between about -0.2 and 3.5 eV on HSE06's scale below. No charge past ±4 was tried, nor past ±2 in a cell that differs from the clean one only by an O atom or an added H. r²SCAN relaxed the likeliest forms, and some that were built by rule, with the charge +4, +3, +2, +1, 0, −1, −2 or −3. In each charge that it held, it also relaxed any new form among the lowest two that another learned potential found from those forms and 32 or more distortions. That search had two rounds, whose starts and forms are counted together, repeats included. The second had more and other distortions, and handed up to twice as many forms to r²SCAN. HSE06 relaxed the lowest of them and further starts, with the charge +4, +3, +2, +1, 0, −1, −2 or −3. Each charge's lowest state was then solved again, in every functional, with a free spin and a search for lower electronic states. A charge counts only if it stays at the defect. Its periodic images are removed by this study's own solution of Komsa and Pasquarello's model, with a Gaussian charge and a fitted dipole between layers of calculated permittivity, lined up at the far atoms. As a check, HSE06 relaxed each state again in a cell of twice the area, without that search. A layer's band edges are calculated apart, in the same functional on a k-mesh, and lined up by the potential at its inner atoms. They are the bulk material's, and lack a thin layer's confinement, though a monolayer's are those of the lone sheet. A crystal's have r²SCAN's shift from spin–orbit coupling, which nothing else has, and a glass's lie in the tails of its bands. No energy has vibrations or temperature.", "known_errors": "Against 10 measured levels of dangling bonds at Si and SiC under SiO₂, HSE06 was 0.58 eV off on average (28% of the gap). That failed our check, as it did no better between like cases than predicting no change. On Si its +1/0 levels were on average 0.31 eV too low (28%), and its 0/−1 levels 0.13 eV too high (12%). On SiC those of a C adatom over a second-layer C, which may not be the measured centre, were 2.01 eV too high (62%). Against 46 measured levels of main-group defects in bulk crystals, placed in the middle of such stacks' channels, HSE06 gave a value for 43, and was 0.13 eV off on average (7% of the gap). That missed our marks, but beat predicting no change between like cases. Against 24 measured levels of transition metals placed likewise, HSE06 was 0.18 eV off on average (13% of the gap). That passed our check. Against 7 measured valence offsets of heterojunctions, HSE06 was 0.12 eV off on average (23% of their size). That missed our marks, but beat predicting no change between like cases. HSE06's isotropic hyperfine couplings were a median of 22% from 9 measured ones. That missed our marks, but beat predicting no change between like cases. A 4×4 k-mesh moved r²SCAN's formation energies of seven defects by up to 0.03 eV (about 1%) in a stack on Si that is 12 Å wide, and a Si vacancy's by 0.18 eV (about 5%) in one of 11 Å. The search for forms had one round unless the method says two, and it can miss a lower one, above all in a glass. After one round, a harder search put some charge over 0.1 eV lower in r²SCAN in 18 of 70 random defects, by 0.55 eV on average (19% of those formation energies) and up to 1.3. After two, a third round did so in 8 of 50 others, by 0.47 eV on average (23% of those formation energies) and up to 1.0. A state with fewer than two unpaired electrons had our DFT code's light search for lower electronic states, and its standard one lowered none of 180 such states. In 139 defects, VASP's r²SCAN levels on the same structures differed by 0.02 eV on average (0.8% of the first layer's HSE06 gap).", "notes": ["In HSE06's charge +4, +3 and +2 a neighbouring N has moved into the vacant site and left its own, which makes another defect. So a level between such a charge and another joins two different defects.", "In charge +3 the atoms ended in different forms in HSE06 and r²SCAN, so part of their difference is one of structure.", "HSE06's charge +1 has opposed spins, and is a broken-symmetry state."], "conventions": "Edges, levels and orbitals count from each functional's own valence edge of GaN, where that layer comes nearest to the defect. A formation energy has the Fermi level there, and exchanges atoms with α-Ga. A solid element has its r²SCAN structure, a dense k-mesh, and no spin unless it's Cr, Mn, Fe, Co or Ni. A hybrid's energy for a metal is a doubtful zero, as the program often warned there of an unstable state, and its search lowered Co and Ni by 0.1 to 0.3 eV an atom. Atoms keep their numbers in the clean stack. The near atoms' places count from the defect's centre, with z across the layers. Each is at its periodic image nearest that, so a bond may cross the cell's edge. An IAO charge is an atom's charge in our DFT code's intrinsic atomic orbitals. A distortion includes any shift of whole layers against each other, which so small a cell can exaggerate.", "the_site_in_the_clean_stack_in_HSE06": {"atoms": [{"atom": "Ga85", "bonds_angstrom": ["N 1.945", "N 1.945", "N 1.945", "N 1.956"], "bond_angles_degrees": [109.0, 109.1, 109.1, 109.8, 109.9, 109.9], "iao_charge": 0.85}], "distances_between_its_neighbours_angstrom": [3.18, 3.18, 3.18, 3.18, 3.18, 3.18]}, "band_edges_eV": {"HSE06": {"GaN": {"valence": 0.0, "conduction": 3.21}, "Al₀.₂₅Ga₀.₇₅N": {"valence": -0.27, "conduction": 3.44}}, "HISS": {"GaN": {"valence": 0.0, "conduction": 4.06}, "Al₀.₂₅Ga₀.₇₅N": {"valence": -0.3, "conduction": 4.3}}, "TASK": {"GaN": {"valence": 0.0, "conduction": 3.11}, "Al₀.₂₅Ga₀.₇₅N": {"valence": -0.28, "conduction": 3.39}}, "r²SCAN": {"GaN": {"valence": 0.0, "conduction": 2.36}, "Al₀.₂₅Ga₀.₇₅N": {"valence": -0.26, "conduction": 2.63}}, "G₀W₀ from HSE06, in the bulk crystal, on HSE06's scale, with no like correction to the defect's levels": {"known_error": "G₀W₀'s edges aren't shown to be better than the hybrids'. It has no vertex terms or vibrations, its gap of Si is 1.41 eV, or 26% over the 1.12 measured at room temperature, and a start from r²SCAN made seven crystals' gaps 6 to 15% narrower.", "GaN": {"valence": -0.8, "conduction": 3.11}, "Al₀.₂₅Ga₀.₇₅N": {"valence": -1.1, "conduction": 3.38}}}, "lowest held charges as the Fermi level rises through the gap of GaN": {"HSE06": ["+4", "+3", "0", "−1", "−2", "−3"], "HISS": ["+4", "+3", "+1", "0", "−1", "−2", "−3"], "TASK": ["+3", "+1", "0", "−1", "−2", "−3"], "r²SCAN": ["+3", "0", "−1", "−2", "−3"]}, "charge_transition_levels": [{"charges": "+4/+3", "eV": {"HSE06": 0.09, "HISS": 0.69, "TASK": -0.24, "r²SCAN": -0.4}, "against GaN": {"in the gap": ["HSE06", "HISS"], "under the valence edge": ["TASK", "r²SCAN"]}, "in_HSE06": {"both_charges_can_be_the_lowest": true, "mass_weighted_distortion_angstrom_root_u": 15.0, "note": "The two charges differ in their bonds, so the distortion and any relaxation energy include that rebonding, which may have a barrier.", "from the edges of GaN, eV": {"over_valence": 0.09, "under_conduction": 3.12}, "from the edges of Al₀.₂₅Ga₀.₇₅N, eV": {"over_valence": 0.36, "under_conduction": 3.35}, "at the fixed atoms of charge +4": {"vertical_level_eV": 0.79, "relaxation_energy_eV": 0.69}, "eV in a cell of twice the area": 0.06}}, {"charges": "+3/+2", "eV": {"HSE06": 0.89, "HISS": 1.36, "TASK": 0.42, "r²SCAN": 0.33}, "against GaN": {"in the gap": ["HSE06", "HISS", "TASK", "r²SCAN"]}, "in_HSE06": {"both_charges_can_be_the_lowest": false, "mass_weighted_distortion_angstrom_root_u": 13.5, "note": "The two charges differ in their bonds, so the distortion and any relaxation energy include that rebonding, which may have a barrier.", "from the edges of GaN, eV": {"over_valence": 0.89, "under_conduction": 2.32}, "from the edges of Al₀.₂₅Ga₀.₇₅N, eV": {"over_valence": 1.16, "under_conduction": 2.56}, "at the fixed atoms of charge +3": {"vertical_level_eV": 2.15, "relaxation_energy_eV": 1.26}, "at the fixed atoms of charge +2": {"vertical_level_eV": -0.21, "relaxation_energy_eV": 1.1}, "eV in a cell of twice the area": 0.85}}, {"charges": "+3/0", "eV": {"HSE06": 0.86, "HISS": 1.01, "TASK": 0.05, "r²SCAN": 0.12}, "against GaN": {"in the gap": ["HSE06", "HISS", "TASK", "r²SCAN"]}, "in_HSE06": {"both_charges_can_be_the_lowest": true, "mass_weighted_distortion_angstrom_root_u": 11.7, "note": "The two charges differ in their bonds, so the distortion and any relaxation energy include that rebonding, which may have a barrier.", "from the edges of GaN, eV": {"over_valence": 0.86, "under_conduction": 2.35}, "from the edges of Al₀.₂₅Ga₀.₇₅N, eV": {"over_valence": 1.13, "under_conduction": 2.59}, "eV in a cell of twice the area": 0.83}}, {"charges": "+2/+1", "eV": {"HSE06": 0.97, "HISS": 0.33, "TASK": -0.33, "r²SCAN": -0.03}, "against GaN": {"in the gap": ["HSE06", "HISS"], "under the valence edge": ["TASK", "r²SCAN"]}, "in_HSE06": {"both_charges_can_be_the_lowest": false, "mass_weighted_distortion_angstrom_root_u": 12.0, "note": "The two charges differ in their bonds, so the distortion and any relaxation energy include that rebonding, which may have a barrier.", "from the edges of GaN, eV": {"over_valence": 0.97, "under_conduction": 2.25}, "from the edges of Al₀.₂₅Ga₀.₇₅N, eV": {"over_valence": 1.24, "under_conduction": 2.48}, "at the fixed atoms of charge +2": {"vertical_level_eV": 1.99, "relaxation_energy_eV": 1.03}, "eV in a cell of twice the area": 0.94}}, {"charges": "+1/0", "eV": {"HSE06": 0.72, "HISS": 1.35, "TASK": 0.06, "r²SCAN": 0.06}, "against GaN": {"in the gap": ["HSE06", "HISS", "TASK", "r²SCAN"]}, "in_HSE06": {"both_charges_can_be_the_lowest": false, "mass_weighted_distortion_angstrom_root_u": 1.7, "from the edges of GaN, eV": {"over_valence": 0.72, "under_conduction": 2.49}, "from the edges of Al₀.₂₅Ga₀.₇₅N, eV": {"over_valence": 0.99, "under_conduction": 2.73}, "at the fixed atoms of charge +1": {"vertical_level_eV": 1.07, "relaxation_energy_eV": 0.35}, "at the fixed atoms of charge 0": {"vertical_level_eV": 0.32, "relaxation_energy_eV": 0.4}, "eV in a cell of twice the area": 0.72}}, {"charges": "0/−1", "eV": {"HSE06": 1.39, "HISS": 1.74, "TASK": 0.89, "r²SCAN": 0.95}, "against GaN": {"in the gap": ["HSE06", "HISS", "TASK", "r²SCAN"]}, "in_HSE06": {"both_charges_can_be_the_lowest": true, "mass_weighted_distortion_angstrom_root_u": 1.7, "from the edges of GaN, eV": {"over_valence": 1.39, "under_conduction": 1.82}, "from the edges of Al₀.₂₅Ga₀.₇₅N, eV": {"over_valence": 1.66, "under_conduction": 2.05}, "at the fixed atoms of charge 0": {"vertical_level_eV": 1.84, "relaxation_energy_eV": 0.45}, "at the fixed atoms of charge −1": {"vertical_level_eV": 0.92, "relaxation_energy_eV": 0.47}, "eV in a cell of twice the area": 1.42}}, {"charges": "−1/−2", "eV": {"HSE06": 1.82, "HISS": 2.27, "TASK": 1.31, "r²SCAN": 1.34}, "against GaN": {"in the gap": ["HSE06", "HISS", "TASK", "r²SCAN"]}, "in_HSE06": {"both_charges_can_be_the_lowest": true, "mass_weighted_distortion_angstrom_root_u": 1.8, "from the edges of GaN, eV": {"over_valence": 1.82, "under_conduction": 1.4}, "from the edges of Al₀.₂₅Ga₀.₇₅N, eV": {"over_valence": 2.09, "under_conduction": 1.63}, "at the fixed atoms of charge −1": {"vertical_level_eV": 2.42, "relaxation_energy_eV": 0.6}, "at the fixed atoms of charge −2": {"vertical_level_eV": 1.28, "relaxation_energy_eV": 0.54}, "eV in a cell of twice the area": 1.83}}, {"charges": "−2/−3", "eV": {"HSE06": 2.23, "HISS": 2.7, "TASK": 1.74, "r²SCAN": 1.75}, "against GaN": {"in the gap": ["HSE06", "HISS", "TASK", "r²SCAN"]}, "in_HSE06": {"both_charges_can_be_the_lowest": true, "mass_weighted_distortion_angstrom_root_u": 1.8, "from the edges of GaN, eV": {"over_valence": 2.23, "under_conduction": 0.98}, "from the edges of Al₀.₂₅Ga₀.₇₅N, eV": {"over_valence": 2.5, "under_conduction": 1.22}, "at the fixed atoms of charge −2": {"vertical_level_eV": 2.91, "relaxation_energy_eV": 0.69}, "at the fixed atoms of charge −3": {"vertical_level_eV": 1.7, "relaxation_energy_eV": 0.53}, "eV in a cell of twice the area": 2.22}}], "U = E(q+1) + E(q−1) − 2E(q), in eV, by q": {"+3": {"HSE06": 0.8, "HISS": 0.67, "TASK": 0.66, "r²SCAN": 0.73}, "+2": {"HSE06": 0.08, "HISS": -1.03, "TASK": -0.75, "r²SCAN": -0.37}, "+1": {"HSE06": -0.25, "HISS": 1.02, "TASK": 0.39, "r²SCAN": 0.09}, "0": {"HSE06": 0.67, "HISS": 0.39, "TASK": 0.83, "r²SCAN": 0.9}, "−1": {"HSE06": 0.43, "HISS": 0.53, "TASK": 0.42, "r²SCAN": 0.39}, "−2": {"HSE06": 0.41, "HISS": 0.43, "TASK": 0.43, "r²SCAN": 0.41}}, "charge_states": [{"charge": "+4", "formation_energy_eV": {"HSE06": 5.2, "HISS": 4.32, "r²SCAN": 7.49}, "in_HSE06": {"net_spin_moment_mu_B": 1, "atoms": [{"atom": "N73", "bonds_angstrom": {"Ga94": 1.917, "Ga81": 1.926, "Ga57": 1.952}, "bond_angles_degrees": [114.4, 115.6, 116.2], "iao_charge": -0.58, "iao_charge_in_the_clean_stack": -0.85}, {"atom": "N79", "bonds_angstrom": {"N101": 1.264, "N65": 1.384}, "bond_angles_degrees": [120.6], "iao_charge": 0.07, "iao_charge_in_the_clean_stack": -0.85}, {"atom": "N65", "bonds_angstrom": {"N79": 1.384, "Ga89": 2.061, "Ga93": 2.075, "Ga49": 2.147}, "bond_angles_degrees": [98.8, 101.8, 102.1, 106.6, 120.7, 123.9], "iao_charge": -0.51, "iao_charge_in_the_clean_stack": -0.85}, {"atom": "N101", "bonds_angstrom": {"N79": 1.264, "Ga113": 2.029, "Ga127": 2.137}, "bond_angles_degrees": [107.6, 118.1, 119.3], "iao_charge": -0.36, "iao_charge_in_the_clean_stack": -0.85}, {"atom": "Ga63", "bonds_angstrom": {"N44": 1.864, "N37": 1.865, "N35": 1.868}, "bond_angles_degrees": [119.2, 119.6, 119.9], "iao_charge": 0.9, "iao_charge_in_the_clean_stack": 0.85}, {"atom": "Ga83", "bonds_angstrom": {"N71": 1.859, "N75": 1.866, "N99": 1.873}, "bond_angles_degrees": [116.9, 116.9, 119.1], "iao_charge": 0.9, "iao_charge_in_the_clean_stack": 0.85}, {"atom": "Ga92", "bonds_angstrom": {"N72": 1.857, "N68": 1.863, "N108": 1.874}, "bond_angles_degrees": [117.2, 117.2, 119.5], "iao_charge": 0.91, "iao_charge_in_the_clean_stack": 0.85}, {"atom": "Ga121", "bonds_angstrom": {"N137": 1.87, "N97": 1.871, "N110": 1.874}, "bond_angles_degrees": [116.7, 116.7, 118.3], "iao_charge": 0.9, "iao_charge_in_the_clean_stack": 0.85}], "distances_across_the_defect_angstrom": {"N79–N101": 1.26, "N79–N65": 1.38, "N65–N101": 2.3, "N73–N79": 2.88, "N73–N65": 3.29, "N73–N101": 3.36}, "new_bonds_angstrom": {"N65–N79": 1.38, "N79–N101": 1.26}, "broken_bonds_angstrom": {"Ga63–N79": 3.8, "N79–Ga83": 3.1, "N79–Ga92": 3.79, "N101–Ga121": 2.86}, "largest_move_of_a_host_atom_angstrom": {"within 5 Å": 2.01, "beyond": 0.12}, "hirshfeld_spins": {"N73": 0.76}, "hyperfine_couplings_MHz": [{"atom": "Ga94", "isotope": "Ga-69", "isotropic": -116.0, "principal_values": [-118.2, -116.0, -113.7]}, {"atom": "Ga81", "isotope": "Ga-69", "isotropic": -111.8, "principal_values": [-114.1, -112.0, -109.3]}, {"atom": "N73", "isotope": "N-14", "isotropic": 33.8, "principal_values": [-5.5, -5.4, 112.2]}, {"atom": "Ga57", "isotope": "Ga-69", "isotropic": -96.0, "principal_values": [-101.6, -97.6, -88.8]}], "localised_orbitals": [{"eV": 0.72, "spin": "down", "filling": 0.0, "share_on_the_near_atoms": 0.83, "largest_shares": {"N73": 0.64}}, {"eV": 1.51, "spin": "up", "filling": 0.0, "share_on_the_near_atoms": 0.79, "largest_shares": {"N79": 0.29, "N101": 0.19, "N65": 0.07, "Ga83": 0.07}}, {"eV": 1.55, "spin": "down", "filling": 0.0, "share_on_the_near_atoms": 0.77, "largest_shares": {"N79": 0.26, "N101": 0.17, "Ga83": 0.07, "N65": 0.06}}], "included_correction_for_periodic_images_eV": 1.38, "near_atoms_angstrom": {"N79": [0.63, -0.12, 0.22], "N101": [0.46, -0.06, 1.47], "N65": [1.45, 0.79, -0.43], "N73": [-1.82, 1.05, -0.74], "Ga49": [1.54, 0.86, -2.57], "Ga127": [0.04, -1.87, 2.52], "Ga89": [1.56, 2.78, 0.07], "N37": [-0.04, 0.0, -3.23], "Ga81": [-1.6, 2.81, 0.0], "Ga94": [-3.24, -0.01, 0.0], "Ga57": [-1.64, 0.92, -2.68], "Ga93": [3.29, -0.05, 0.05], "Ga113": [1.75, 1.02, 2.6], "Ga121": [-1.85, 1.1, 2.69], "Ga92": [-1.91, -2.93, 0.09], "Ga83": [1.92, -2.94, 0.11], "Ga63": [-0.02, -1.86, -3.11], "N108": [-1.58, -2.73, 1.92], "N110": [-3.17, 0.0, 1.94], "N72": [-3.2, -1.83, -0.67], "N97": [-1.57, 2.79, 1.95], "N71": [3.22, -1.84, -0.65], "N99": [1.64, -2.77, 1.95], "N35": [1.6, -2.78, -3.22], "N44": [-1.63, -2.79, -3.24], "N137": [-1.58, 0.94, 4.54], "N68": [-1.58, -4.6, -0.66], "N75": [1.59, -4.61, -0.65]}}, "change of HSE06's formation energy in a cell of twice the area, eV": 0.1, "higher_forms_without_the_electronic_search": {"r²SCAN": [{"eV_higher": 0.03, "net_spin_moment_mu_B": 1, "new_bonds_angstrom": {"N65–N73": 1.45, "N73–N79": 1.45, "N73–N101": 1.45}, "broken_bonds_angstrom": {"Ga57–N73": 3.98, "N73–Ga81": 3.88, "N73–Ga94": 3.87}}, {"eV_higher": 0.08, "net_spin_moment_mu_B": 1, "new_bonds_angstrom": {"N65–N79": 1.45, "N73–N79": 1.45, "N79–N101": 1.45}, "broken_bonds_angstrom": {"Ga63–N79": 3.98, "N79–Ga83": 3.87, "N79–Ga92": 3.86}}]}}, {"charge": "+3", "formation_energy_eV": {"HSE06": 5.29, "HISS": 5.01, "r²SCAN": 7.09}, "in_HSE06": {"net_spin_moment_mu_B": 0, "atoms": [{"atom": "N73", "bonds_angstrom": {"N65": 1.527, "N79": 1.53, "N101": 1.548}, "bond_angles_degrees": [110.9, 110.9, 111.0], "iao_charge": 0.03, "iao_charge_in_the_clean_stack": -0.85}, {"atom": "N79", "bonds_angstrom": {"N73": 1.53, "Ga83": 2.026, "Ga92": 2.073, "Ga63": 2.098}, "bond_angles_degrees": [97.8, 102.7, 103.3, 116.2, 117.0, 117.1], "iao_charge": -0.55, "iao_charge_in_the_clean_stack": -0.85}, {"atom": "N65", "bonds_angstrom": {"N73": 1.527, "Ga93": 2.018, "Ga89": 2.09, "Ga49": 2.094}, "bond_angles_degrees": [97.8, 102.6, 103.0, 116.6, 117.0, 117.1], "iao_charge": -0.55, "iao_charge_in_the_clean_stack": -0.85}, {"atom": "N101", "bonds_angstrom": {"N73": 1.548, "Ga127": 2.039, "Ga113": 2.04, "Ga121": 2.072}, "bond_angles_degrees": [101.2, 101.3, 102.8, 116.0, 116.5, 116.6], "iao_charge": -0.55, "iao_charge_in_the_clean_stack": -0.85}, {"atom": "Ga57", "bonds_angstrom": {"N37": 1.861, "N33": 1.865, "N46": 1.865}, "bond_angles_degrees": [118.8, 119.2, 120.1], "iao_charge": 0.9, "iao_charge_in_the_clean_stack": 0.85}, {"atom": "Ga81", "bonds_angstrom": {"N69": 1.859, "N77": 1.865, "N97": 1.866}, "bond_angles_degrees": [116.5, 118.4, 118.6], "iao_charge": 0.89, "iao_charge_in_the_clean_stack": 0.85}, {"atom": "Ga94", "bonds_angstrom": {"N72": 1.86, "N66": 1.865, "N110": 1.866}, "bond_angles_degrees": [116.1, 118.4, 119.6], "iao_charge": 0.9, "iao_charge_in_the_clean_stack": 0.85}], "distances_across_the_defect_angstrom": {"N73–N65": 1.53, "N73–N79": 1.53, "N73–N101": 1.55, "N79–N65": 2.52, "N65–N101": 2.53, "N79–N101": 2.54}, "new_bonds_angstrom": {"N65–N73": 1.53, "N73–N79": 1.53, "N73–N101": 1.55}, "broken_bonds_angstrom": {"Ga57–N73": 3.76, "N73–Ga81": 3.65, "N73–Ga94": 3.65}, "largest_move_of_a_host_atom_angstrom": {"within 5 Å": 2.11, "beyond": 0.11}, "localised_orbitals": [{"eV": -0.64, "spin": "both", "filling": 1.0, "share_on_the_near_atoms": 0.4, "largest_shares": {"N73": 0.15, "N65": 0.06, "N101": 0.06, "N79": 0.06}}, {"eV": 2.02, "spin": "both", "filling": 0.0, "share_on_the_near_atoms": 0.58, "largest_shares": {"Ga81": 0.18, "Ga94": 0.18, "Ga57": 0.1, "N73": 0.06}}], "included_correction_for_periodic_images_eV": 0.78, "near_atoms_angstrom": {"N73": [0.14, -0.08, 0.06], "N65": [1.36, 0.67, -0.47], "N79": [0.11, -1.51, -0.47], "N101": [0.1, -0.06, 1.61], "Ga121": [-1.53, 0.89, 2.47], "Ga92": [-1.55, -2.64, 0.04], "Ga89": [1.52, 2.69, 0.04], "Ga49": [1.52, 0.89, -2.54], "Ga63": [0.0, -1.76, -2.55], "Ga127": [0.06, -1.87, 2.55], "Ga113": [1.65, 0.89, 2.54], "Ga93": [3.17, -0.07, 0.04], "Ga83": [1.66, -2.71, 0.04], "N37": [-0.02, 0.02, -3.26], "Ga94": [-3.51, -0.16, 0.1], "Ga81": [-1.61, 3.13, 0.11], "Ga57": [-1.63, 0.94, -3.09], "N110": [-3.17, -0.01, 1.93], "N97": [-1.58, 2.75, 1.93], "N72": [-3.17, -1.83, -0.66], "N69": [0.0, 3.69, -0.65], "N33": [-1.61, 2.8, -3.22], "N46": [-3.24, 0.0, -3.24], "N66": [-4.81, 0.95, -0.66], "N77": [-3.21, 3.71, -0.66]}}, "change of HSE06's formation energy in a cell of twice the area, eV": 0.07, "higher_forms_without_the_electronic_search": {"r²SCAN": [{"eV_higher": 0.04, "net_spin_moment_mu_B": 0, "new_bonds_angstrom": {"N65–N73": 1.55, "N73–N79": 1.55, "N73–N101": 1.58}, "broken_bonds_angstrom": {"Ga57–N73": 3.7, "N73–Ga81": 3.62, "N73–Ga94": 3.62}}, {"eV_higher": 0.08, "net_spin_moment_mu_B": 0, "new_bonds_angstrom": {"N65–N79": 1.56, "N73–N79": 1.56, "N79–N101": 1.58}, "broken_bonds_angstrom": {"Ga63–N79": 3.7, "N79–Ga83": 3.6, "N79–Ga92": 3.6}}, {"eV_higher": 0.23, "net_spin_moment_mu_B": 0, "new_bonds_angstrom": {"N65–N73": 1.4, "N73–N79": 1.4, "N73–N101": 1.32}, "broken_bonds_angstrom": {"Ga57–N73": 3.77, "N73–Ga81": 3.72, "N73–Ga94": 3.7, "N101–Ga121": 2.72}}, {"eV_higher": 0.27, "net_spin_moment_mu_B": 0, "new_bonds_angstrom": {"N73–N101": 1.2}, "broken_bonds_angstrom": {"Ga57–N73": 3.89, "N73–Ga81": 3.38, "N73–Ga94": 3.38}}]}}, {"charge": "+2", "formation_energy_eV": {"HSE06": 6.18, "HISS": 6.37, "r²SCAN": 7.42}, "in_HSE06": {"net_spin_moment_mu_B": 1, "atoms": [{"atom": "N73", "bonds_angstrom": {"N65": 1.431, "Ga94": 2.056, "Ga81": 2.155, "Ga57": 2.155}, "bond_angles_degrees": [96.2, 102.5, 103.2, 107.5, 122.1, 122.4], "iao_charge": -0.54, "iao_charge_in_the_clean_stack": -0.85}, {"atom": "N79", "bonds_angstrom": {"N65": 1.432, "Ga92": 2.059, "Ga83": 2.145, "Ga63": 2.154}, "bond_angles_degrees": [96.2, 102.6, 102.7, 108.3, 121.8, 122.3], "iao_charge": -0.54, "iao_charge_in_the_clean_stack": -0.85}, {"atom": "N65", "bonds_angstrom": {"N101": 1.424, "N73": 1.431, "N79": 1.432}, "bond_angles_degrees": [118.1, 118.3, 118.5], "iao_charge": 0.27, "iao_charge_in_the_clean_stack": -0.85}, {"atom": "N101", "bonds_angstrom": {"N65": 1.424, "Ga127": 2.057, "Ga121": 2.059, "Ga113": 2.262}, "bond_angles_degrees": [98.6, 98.9, 104.0, 113.4, 113.4, 125.5], "iao_charge": -0.53, "iao_charge_in_the_clean_stack": -0.85}, {"atom": "Ga49", "bonds_angstrom": {"N41": 1.929, "N45": 1.929, "N37": 1.947}, "bond_angles_degrees": [107.4, 107.6, 111.1], "iao_charge": 0.69, "iao_charge_in_the_clean_stack": 0.85}, {"atom": "Ga89", "bonds_angstrom": {"N78": 1.938, "N69": 1.954, "N105": 1.966}, "bond_angles_degrees": [103.4, 108.5, 108.9], "iao_charge": 0.65, "iao_charge_in_the_clean_stack": 0.85}, {"atom": "Ga93", "bonds_angstrom": {"N74": 1.941, "N71": 1.953, "N109": 1.967}, "bond_angles_degrees": [103.4, 108.9, 109.6], "iao_charge": 0.65, "iao_charge_in_the_clean_stack": 0.85}], "distances_across_the_defect_angstrom": {"N65–N101": 1.42, "N73–N65": 1.43, "N79–N65": 1.43, "N73–N101": 2.45, "N79–N101": 2.45, "N73–N79": 2.46}, "new_bonds_angstrom": {"N65–N73": 1.43, "N65–N79": 1.43, "N65–N101": 1.42}, "broken_bonds_angstrom": {"Ga49–N65": 3.64, "N65–Ga89": 3.61, "N65–Ga93": 3.59}, "largest_move_of_a_host_atom_angstrom": {"within 5 Å": 2.45, "beyond": 0.06}, "hirshfeld_spins": {"N65": 0.42, "N101": 0.11, "N73": 0.1, "N79": 0.1}, "hyperfine_couplings_MHz": [{"atom": "N65", "isotope": "N-14", "isotropic": 66.2, "principal_values": [35.2, 35.2, 128.2]}, {"atom": "Ga92", "isotope": "Ga-69", "isotropic": 83.3, "principal_values": [70.7, 71.7, 107.5]}, {"atom": "Ga94", "isotope": "Ga-69", "isotropic": 76.4, "principal_values": [64.0, 65.1, 100.2]}, {"atom": "N101", "isotope": "N-14", "isotropic": 6.0, "principal_values": [-0.4, 0.2, 18.2]}], "localised_orbitals": [{"eV": -0.47, "spin": "up", "filling": 1.0, "share_on_the_near_atoms": 0.53, "largest_shares": {"Ga93": 0.1, "Ga89": 0.1, "Ga49": 0.08, "N65": 0.07}}, {"eV": -0.35, "spin": "down", "filling": 1.0, "share_on_the_near_atoms": 0.47, "largest_shares": {"Ga89": 0.14, "Ga93": 0.14, "Ga49": 0.12, "N78": 0.05}}, {"eV": -0.09, "spin": "up", "filling": 1.0, "share_on_the_near_atoms": 0.6, "largest_shares": {"N65": 0.17, "N101": 0.08, "N73": 0.07, "N79": 0.07}}, {"eV": 1.85, "spin": "down", "filling": 0.0, "share_on_the_near_atoms": 0.81, "largest_shares": {"N65": 0.36, "N101": 0.09, "N73": 0.09, "N79": 0.09}}], "included_correction_for_periodic_images_eV": 0.37, "near_atoms_angstrom": {"N65": [-0.41, -0.24, 0.17], "N73": [-1.37, 0.62, -0.44], "N101": [-0.17, -0.11, 1.56], "N79": [-0.15, -1.51, -0.44], "Ga83": [1.59, -2.66, 0.04], "Ga81": [-1.5, 2.72, 0.04], "Ga113": [1.6, 0.93, 2.5], "Ga57": [-1.51, 0.88, -2.58], "Ga63": [0.0, -1.75, -2.58], "Ga93": [3.16, 0.11, -0.09], "Ga89": [1.68, 2.69, -0.08], "Ga121": [-1.67, 0.9, 2.55], "Ga127": [-0.05, -1.91, 2.55], "N37": [0.1, 0.05, -3.18], "Ga49": [1.69, 0.98, -2.54], "Ga94": [-3.24, -0.09, 0.04], "Ga92": [-1.69, -2.79, 0.04], "N71": [3.14, -1.76, -0.65], "N109": [3.15, 0.0, 1.88], "N105": [1.58, 2.73, 1.88], "N69": [0.06, 3.63, -0.64], "N41": [1.63, 2.78, -3.22], "N45": [3.23, 0.03, -3.22], "N74": [4.81, 0.95, -0.66], "N78": [3.22, 3.72, -0.66]}}, "change of HSE06's formation energy in a cell of twice the area, eV": 0.03, "higher_forms_without_the_electronic_search": {"HSE06": [{"eV_higher": 0.16, "net_spin_moment_mu_B": 1, "new_bonds_angstrom": {"N65–N79": 1.44, "N79–N101": 1.43}, "broken_bonds_angstrom": {"Ga63–N79": 3.79, "N79–Ga83": 2.99, "N79–Ga92": 3.67}}], "r²SCAN": [{"eV_higher": 0.11, "net_spin_moment_mu_B": 1, "new_bonds_angstrom": {"N65–N79": 1.46, "N79–N101": 1.45}, "broken_bonds_angstrom": {"Ga63–N79": 3.74, "N79–Ga83": 2.98, "N79–Ga92": 3.63}}, {"eV_higher": 0.18, "net_spin_moment_mu_B": 1, "new_bonds_angstrom": {"N65–N79": 1.37, "N79–N101": 1.31}, "broken_bonds_angstrom": {"Ga63–N79": 3.57, "N79–Ga83": 3.27, "N79–Ga92": 3.53, "N101–Ga127": 2.39}}, {"eV_higher": 1.54, "net_spin_moment_mu_B": 1, "new_bonds_angstrom": {"N73–N101": 1.42}, "broken_bonds_angstrom": {"Ga57–N73": 3.59}}]}}, {"charge": "+1", "formation_energy_eV": {"HSE06": 7.14, "HISS": 6.7, "r²SCAN": 7.39}, "in_HSE06": {"net_spin_moment_mu_B": 0, "atoms": [{"atom": "N73", "bonds_angstrom": {"Ga94": 1.934, "Ga81": 1.935, "Ga57": 1.95}, "bond_angles_degrees": [115.1, 115.1, 116.2], "iao_charge": -0.58, "iao_charge_in_the_clean_stack": -0.85}, {"atom": "N79", "bonds_angstrom": {"Ga92": 1.934, "Ga83": 1.935, "Ga63": 1.952}, "bond_angles_degrees": [115.1, 115.1, 116.4], "iao_charge": -0.58, "iao_charge_in_the_clean_stack": -0.85}, {"atom": "N65", "bonds_angstrom": {"Ga89": 1.934, "Ga93": 1.935, "Ga49": 1.95}, "bond_angles_degrees": [115.0, 115.1, 116.4], "iao_charge": -0.58, "iao_charge_in_the_clean_stack": -0.85}, {"atom": "N101", "bonds_angstrom": {"Ga113": 1.938, "Ga127": 1.938, "Ga121": 1.939}, "bond_angles_degrees": [115.8, 115.9, 116.0], "iao_charge": -0.58, "iao_charge_in_the_clean_stack": -0.85}], "distances_across_the_defect_angstrom": {"N65–N101": 3.59, "N79–N101": 3.59, "N73–N101": 3.6, "N73–N79": 3.6, "N73–N65": 3.6, "N79–N65": 3.6}, "largest_move_of_a_host_atom_angstrom": {"within 5 Å": 0.26, "beyond": 0.03}, "hirshfeld_spins": {"N65": 0.76, "N79": 0.76, "N73": -0.76, "N101": -0.75}, "localised_orbitals": [{"eV": 1.29, "spin": "up", "filling": 0.0, "share_on_the_near_atoms": 0.81, "largest_shares": {"N101": 0.39, "N73": 0.3}}, {"eV": 1.32, "spin": "down", "filling": 0.0, "share_on_the_near_atoms": 0.82, "largest_shares": {"N79": 0.35, "N65": 0.35}}, {"eV": 1.77, "spin": "up", "filling": 0.0, "share_on_the_near_atoms": 0.82, "largest_shares": {"N73": 0.41, "N101": 0.32}}], "included_correction_for_periodic_images_eV": 0.1, "near_atoms_angstrom": {"N79": [0.0, -2.08, -0.72], "N73": [-1.8, 1.04, -0.72], "N65": [1.8, 1.04, -0.72], "N101": [0.0, 0.0, 2.21], "Ga83": [1.64, -2.77, 0.02], "Ga121": [-1.64, 0.95, 2.61], "N37": [0.0, 0.0, -3.23], "Ga94": [-3.23, -0.03, 0.02], "Ga113": [1.64, 0.95, 2.61], "Ga92": [-1.64, -2.78, 0.02], "Ga93": [3.23, -0.03, 0.02], "Ga127": [0.0, -1.9, 2.61], "Ga49": [1.59, 0.92, -2.65], "Ga81": [-1.59, 2.81, 0.02], "Ga63": [0.0, -1.84, -2.66], "Ga89": [1.59, 2.82, 0.02], "Ga57": [-1.6, 0.92, -2.66]}}, "change of HSE06's formation energy in a cell of twice the area, eV": 0.0, "higher_forms_without_the_electronic_search": {"HSE06": [{"eV_higher": 0.06, "net_spin_moment_mu_B": 4}], "r²SCAN": [{"eV_higher": 0.08, "net_spin_moment_mu_B": 4}, {"eV_higher": 0.5, "net_spin_moment_mu_B": 0, "new_bonds_angstrom": {"N65–N73": 1.55, "N65–N79": 1.55, "N65–N101": 1.59}, "broken_bonds_angstrom": {"Ga49–N65": 3.35, "N65–Ga89": 3.35, "N65–Ga93": 3.33}}, {"eV_higher": 0.65, "net_spin_moment_mu_B": 0, "new_bonds_angstrom": {"N79–N101": 1.2}, "broken_bonds_angstrom": {"Ga63–N79": 3.57, "N79–Ga83": 3.12, "N79–Ga92": 3.12, "N101–Ga127": 2.36}}, {"eV_higher": 0.91, "net_spin_moment_mu_B": 2, "new_bonds_angstrom": {"N65–N73": 1.43, "N65–N79": 1.43}, "broken_bonds_angstrom": {"Ga49–N65": 3.42, "N65–Ga89": 3.59, "N65–Ga93": 3.57}}, {"eV_higher": 1.32, "net_spin_moment_mu_B": 0}, {"eV_higher": 2.04, "net_spin_moment_mu_B": 0, "new_bonds_angstrom": {"N73–N101": 1.29}, "broken_bonds_angstrom": {"Ga57–N73": 3.77, "N73–Ga81": 2.59, "N73–Ga94": 2.5}}, {"eV_higher": 2.34, "net_spin_moment_mu_B": 0, "new_bonds_angstrom": {"N66–N73": 1.68}, "broken_bonds_angstrom": {"N66–Ga86": 2.98}}]}}, {"charge": "0", "formation_energy_eV": {"HSE06": 7.86, "HISS": 8.05, "r²SCAN": 7.45}, "in_HSE06": {"net_spin_moment_mu_B": 3, "atoms": [{"atom": "N73", "bonds_angstrom": {"Ga94": 1.921, "Ga81": 1.922, "Ga57": 1.934}, "bond_angles_degrees": [114.8, 114.9, 115.7], "iao_charge": -0.62, "iao_charge_in_the_clean_stack": -0.85}, {"atom": "N79", "bonds_angstrom": {"Ga92": 1.921, "Ga83": 1.921, "Ga63": 1.934}, "bond_angles_degrees": [114.8, 114.9, 115.8], "iao_charge": -0.62, "iao_charge_in_the_clean_stack": -0.85}, {"atom": "N65", "bonds_angstrom": {"Ga93": 1.921, "Ga89": 1.921, "Ga49": 1.932}, "bond_angles_degrees": [114.8, 114.8, 115.8], "iao_charge": -0.62, "iao_charge_in_the_clean_stack": -0.85}, {"atom": "N101", "bonds_angstrom": {"Ga121": 1.896, "Ga127": 1.897, "Ga113": 1.897}, "bond_angles_degrees": [113.2, 113.2, 113.3], "iao_charge": -0.78, "iao_charge_in_the_clean_stack": -0.85}], "distances_across_the_defect_angstrom": {"N65–N101": 3.44, "N79–N101": 3.44, "N73–N101": 3.45, "N73–N65": 3.55, "N73–N79": 3.55, "N79–N65": 3.55}, "largest_move_of_a_host_atom_angstrom": {"within 5 Å": 0.22, "beyond": 0.02}, "hirshfeld_spins": {"N65": 0.68, "N73": 0.68, "N79": 0.68, "N101": 0.36}, "hyperfine_couplings_MHz": [{"atom": "N65", "isotope": "N-14", "isotropic": 12.6, "principal_values": [0.7, 0.8, 36.3]}, {"atom": "N79", "isotope": "N-14", "isotropic": 12.6, "principal_values": [0.7, 0.7, 36.3]}, {"atom": "N73", "isotope": "N-14", "isotropic": 12.6, "principal_values": [0.7, 0.7, 36.2]}, {"atom": "N101", "isotope": "N-14", "isotropic": 12.5, "principal_values": [6.0, 6.0, 25.3]}], "localised_orbitals": [{"eV": 0.43, "spin": "down", "filling": 1.0, "share_on_the_near_atoms": 0.76, "largest_shares": {"N101": 0.37, "N73": 0.1, "N65": 0.1, "N79": 0.1}}, {"eV": 1.68, "spin": "down", "filling": 0.0, "share_on_the_near_atoms": 0.82, "largest_shares": {"N101": 0.31, "N73": 0.14, "N65": 0.14, "N79": 0.13}}, {"eV": 2.0, "spin": "down", "filling": 0.0, "share_on_the_near_atoms": 0.83, "largest_shares": {"N79": 0.31, "N65": 0.26, "N73": 0.16}}, {"eV": 2.07, "spin": "down", "filling": 0.0, "share_on_the_near_atoms": 0.83, "largest_shares": {"N73": 0.32, "N65": 0.22, "N79": 0.19}}], "included_correction_for_periodic_images_eV": 0.0, "near_atoms_angstrom": {"N101": [0.0, 0.0, 2.07], "N79": [0.0, -2.05, -0.7], "N73": [-1.77, 1.03, -0.7], "N65": [1.77, 1.03, -0.7], "Ga113": [1.58, 0.92, 2.57], "Ga127": [0.0, -1.83, 2.57], "Ga121": [-1.58, 0.91, 2.57], "Ga49": [1.59, 0.92, -2.62], "Ga63": [0.0, -1.83, -2.62], "Ga57": [-1.59, 0.92, -2.62], "Ga92": [-1.63, -2.76, 0.03], "Ga83": [1.63, -2.76, 0.03], "Ga94": [-3.2, -0.03, 0.03], "Ga93": [3.21, -0.03, 0.03], "Ga81": [-1.58, 2.79, 0.03], "Ga89": [1.58, 2.79, 0.03], "N37": [0.0, 0.0, -3.24]}}, "change of HSE06's formation energy in a cell of twice the area, eV": 0.0, "higher_forms_without_the_electronic_search": {"HSE06": [{"eV_higher": 0.09, "net_spin_moment_mu_B": 1}], "r²SCAN": [{"eV_higher": 0.15, "net_spin_moment_mu_B": 1}]}}, {"charge": "−1", "formation_energy_eV": {"HSE06": 9.25, "HISS": 9.79, "r²SCAN": 8.4}, "in_HSE06": {"net_spin_moment_mu_B": 2, "atoms": [{"atom": "N73", "bonds_angstrom": {"Ga94": 1.922, "Ga81": 1.924, "Ga57": 1.931}, "bond_angles_degrees": [115.5, 116.3, 116.3], "iao_charge": -0.58, "iao_charge_in_the_clean_stack": -0.85}, {"atom": "N79", "bonds_angstrom": {"Ga92": 1.922, "Ga83": 1.925, "Ga63": 1.932}, "bond_angles_degrees": [115.6, 116.2, 116.4], "iao_charge": -0.58, "iao_charge_in_the_clean_stack": -0.85}, {"atom": "N65", "bonds_angstrom": {"Ga49": 1.857, "Ga93": 1.862, "Ga89": 1.862}, "bond_angles_degrees": [112.6, 112.8, 112.8], "iao_charge": -0.9, "iao_charge_in_the_clean_stack": -0.85}, {"atom": "N101", "bonds_angstrom": {"Ga121": 1.856, "Ga127": 1.856, "Ga113": 1.867}, "bond_angles_degrees": [113.1, 113.2, 114.1], "iao_charge": -0.9, "iao_charge_in_the_clean_stack": -0.85}], "distances_across_the_defect_angstrom": {"N65–N101": 3.41, "N73–N101": 3.48, "N79–N101": 3.49, "N73–N65": 3.49, "N79–N65": 3.5, "N73–N79": 3.6}, "largest_move_of_a_host_atom_angstrom": {"within 5 Å": 0.26, "beyond": 0.05}, "hirshfeld_spins": {"N79": 0.74, "N73": 0.74}, "hyperfine_couplings_MHz": [{"atom": "N79", "isotope": "N-14", "isotropic": 18.8, "principal_values": [-0.5, -0.4, 57.5]}, {"atom": "N73", "isotope": "N-14", "isotropic": 18.8, "principal_values": [-0.5, -0.3, 57.3]}, {"atom": "N65", "isotope": "N-14", "isotropic": 4.1, "principal_values": [2.3, 2.6, 7.4]}, {"atom": "N101", "isotope": "N-14", "isotropic": 3.7, "principal_values": [2.1, 2.4, 6.6]}], "localised_orbitals": [{"eV": 0.45, "spin": "down", "filling": 1.0, "share_on_the_near_atoms": 0.71, "largest_shares": {"N101": 0.29, "N65": 0.24, "N73": 0.04}}, {"eV": 0.46, "spin": "up", "filling": 1.0, "share_on_the_near_atoms": 0.7, "largest_shares": {"N101": 0.31, "N65": 0.26}}, {"eV": 0.85, "spin": "up", "filling": 1.0, "share_on_the_near_atoms": 0.75, "largest_shares": {"N65": 0.35, "N101": 0.31}}, {"eV": 1.09, "spin": "down", "filling": 1.0, "share_on_the_near_atoms": 0.78, "largest_shares": {"N65": 0.36, "N101": 0.32}}, {"eV": 2.23, "spin": "down", "filling": 0.0, "share_on_the_near_atoms": 0.83, "largest_shares": {"N73": 0.32, "N79": 0.32, "N65": 0.05}}, {"eV": 2.54, "spin": "down", "filling": 0.0, "share_on_the_near_atoms": 0.83, "largest_shares": {"N79": 0.36, "N73": 0.36}}], "included_correction_for_periodic_images_eV": 0.08, "near_atoms_angstrom": {"N65": [1.69, 0.98, -0.69], "N101": [-0.02, -0.01, 2.08], "N73": [-1.8, 1.04, -0.72], "N79": [0.0, -2.08, -0.72], "Ga113": [1.54, 0.89, 2.54], "Ga93": [3.14, 0.03, -0.01], "Ga89": [1.59, 2.71, -0.01], "Ga49": [1.61, 0.93, -2.54], "Ga127": [0.0, -1.8, 2.58], "Ga121": [-1.56, 0.9, 2.58], "Ga83": [1.64, -2.75, 0.03], "Ga81": [-1.56, 2.8, 0.03], "Ga57": [-1.57, 0.92, -2.63], "Ga63": [0.01, -1.82, -2.64], "Ga94": [-3.2, -0.03, 0.04], "Ga92": [-1.63, -2.77, 0.04], "N37": [0.01, 0.01, -3.24]}}, "change of HSE06's formation energy in a cell of twice the area, eV": 0.03, "higher_forms_without_the_electronic_search": {"r²SCAN": [{"eV_higher": 0.63, "net_spin_moment_mu_B": 0}, {"eV_higher": 2.17, "net_spin_moment_mu_B": 0, "new_bonds_angstrom": {"N66–N73": 1.68}, "broken_bonds_angstrom": {"N66–Ga86": 2.97}}, {"eV_higher": 2.41, "net_spin_moment_mu_B": 0, "new_bonds_angstrom": {"N65–Ga113": 2.06, "N101–N129": 1.7}, "broken_bonds_angstrom": {"Ga113–N129": 2.73}}]}}, {"charge": "−2", "formation_energy_eV": {"HSE06": 11.07, "HISS": 12.06, "r²SCAN": 9.74}, "in_HSE06": {"net_spin_moment_mu_B": 1, "atoms": [{"atom": "N73", "bonds_angstrom": {"Ga94": 1.918, "Ga81": 1.922, "Ga57": 1.928}, "bond_angles_degrees": [115.9, 116.1, 117.1], "iao_charge": -0.57, "iao_charge_in_the_clean_stack": -0.85}, {"atom": "N79", "bonds_angstrom": {"Ga92": 1.846, "Ga63": 1.852, "Ga83": 1.854}, "bond_angles_degrees": [112.8, 114.0, 114.3], "iao_charge": -0.91, "iao_charge_in_the_clean_stack": -0.85}, {"atom": "N65", "bonds_angstrom": {"Ga89": 1.847, "Ga49": 1.85, "Ga93": 1.852}, "bond_angles_degrees": [113.0, 114.2, 114.4], "iao_charge": -0.91, "iao_charge_in_the_clean_stack": -0.85}, {"atom": "N101", "bonds_angstrom": {"Ga121": 1.84, "Ga127": 1.849, "Ga113": 1.849}, "bond_angles_degrees": [115.0, 115.5, 115.5], "iao_charge": -0.92, "iao_charge_in_the_clean_stack": -0.85}], "distances_across_the_defect_angstrom": {"N79–N65": 3.47, "N79–N101": 3.48, "N65–N101": 3.48, "N73–N79": 3.52, "N73–N65": 3.53, "N73–N101": 3.54}, "largest_move_of_a_host_atom_angstrom": {"within 5 Å": 0.26, "beyond": 0.07}, "hirshfeld_spins": {"N73": 0.74}, "hyperfine_couplings_MHz": [{"atom": "N73", "isotope": "N-14", "isotropic": 38.4, "principal_values": [-0.5, -0.4, 116.1]}, {"atom": "Ga94", "isotope": "Ga-69", "isotropic": -107.9, "principal_values": [-109.3, -109.0, -105.5]}, {"atom": "Ga57", "isotope": "Ga-69", "isotropic": -101.1, "principal_values": [-106.5, -102.7, -94.1]}, {"atom": "Ga81", "isotope": "Ga-69", "isotropic": -104.8, "principal_values": [-106.1, -106.0, -102.3]}], "localised_orbitals": [{"eV": 1.34, "spin": "up", "filling": 1.0, "share_on_the_near_atoms": 0.77, "largest_shares": {"N101": 0.41, "N65": 0.14, "N79": 0.13}}, {"eV": 1.39, "spin": "up", "filling": 1.0, "share_on_the_near_atoms": 0.78, "largest_shares": {"N79": 0.34, "N65": 0.33}}, {"eV": 1.4, "spin": "down", "filling": 1.0, "share_on_the_near_atoms": 0.78, "largest_shares": {"N101": 0.42, "N65": 0.14, "N79": 0.13}}, {"eV": 1.47, "spin": "down", "filling": 1.0, "share_on_the_near_atoms": 0.79, "largest_shares": {"N79": 0.34, "N65": 0.33}}, {"eV": 2.79, "spin": "down", "filling": 0.0, "share_on_the_near_atoms": 0.83, "largest_shares": {"N73": 0.68}}], "included_correction_for_periodic_images_eV": 0.36, "near_atoms_angstrom": {"N79": [-0.02, -1.99, -0.69], "N65": [1.72, 1.01, -0.69], "N101": [-0.02, 0.01, 2.16], "N73": [-1.81, 1.04, -0.72], "Ga113": [1.55, 0.91, 2.55], "Ga127": [0.0, -1.8, 2.55], "Ga83": [1.55, -2.71, -0.01], "Ga93": [3.13, 0.02, -0.01], "Ga63": [0.0, -1.84, -2.53], "Ga49": [1.59, 0.92, -2.53], "Ga92": [-1.55, -2.74, 0.0], "Ga121": [-1.57, 0.91, 2.59], "Ga89": [1.6, 2.73, -0.01], "Ga57": [-1.56, 0.9, -2.63], "Ga94": [-3.19, -0.05, 0.03], "Ga81": [-1.56, 2.79, 0.03], "N37": [0.01, 0.0, -3.25]}}, "change of HSE06's formation energy in a cell of twice the area, eV": 0.04}, {"charge": "−3", "formation_energy_eV": {"HSE06": 13.3, "HISS": 14.76, "r²SCAN": 11.49}, "in_HSE06": {"net_spin_moment_mu_B": 0, "atoms": [{"atom": "N73", "bonds_angstrom": {"Ga94": 1.84, "Ga81": 1.842, "Ga57": 1.846}, "bond_angles_degrees": [114.0, 114.0, 115.7], "iao_charge": -0.91, "iao_charge_in_the_clean_stack": -0.85}, {"atom": "N79", "bonds_angstrom": {"Ga92": 1.841, "Ga83": 1.841, "Ga63": 1.846}, "bond_angles_degrees": [114.1, 114.1, 115.4], "iao_charge": -0.91, "iao_charge_in_the_clean_stack": -0.85}, {"atom": "N65", "bonds_angstrom": {"Ga93": 1.84, "Ga89": 1.841, "Ga49": 1.845}, "bond_angles_degrees": [114.0, 114.0, 115.8], "iao_charge": -0.91, "iao_charge_in_the_clean_stack": -0.85}, {"atom": "N101", "bonds_angstrom": {"Ga121": 1.837, "Ga113": 1.838, "Ga127": 1.838}, "bond_angles_degrees": [117.0, 117.1, 117.2], "iao_charge": -0.92, "iao_charge_in_the_clean_stack": -0.85}], "distances_across_the_defect_angstrom": {"N73–N65": 3.49, "N73–N79": 3.5, "N79–N65": 3.5, "N65–N101": 3.55, "N79–N101": 3.55, "N73–N101": 3.55}, "largest_move_of_a_host_atom_angstrom": {"within 5 Å": 0.28, "beyond": 0.11}, "localised_orbitals": [{"eV": 0.99, "spin": "both", "filling": 1.0, "share_on_the_near_atoms": 0.72, "largest_shares": {"N101": 0.18, "N73": 0.15, "N65": 0.14, "N79": 0.13}}, {"eV": 1.69, "spin": "both", "filling": 1.0, "share_on_the_near_atoms": 0.77, "largest_shares": {"N101": 0.46, "N73": 0.1, "N65": 0.09}}, {"eV": 1.81, "spin": "both", "filling": 1.0, "share_on_the_near_atoms": 0.8, "largest_shares": {"N79": 0.32, "N65": 0.23, "N73": 0.12}}, {"eV": 1.89, "spin": "both", "filling": 1.0, "share_on_the_near_atoms": 0.78, "largest_shares": {"N73": 0.3, "N65": 0.21, "N79": 0.16}}], "included_correction_for_periodic_images_eV": 0.82, "near_atoms_angstrom": {"N79": [0.0, -2.02, -0.69], "N73": [-1.75, 1.01, -0.69], "N65": [1.75, 1.01, -0.69], "N101": [0.0, 0.0, 2.24], "Ga49": [1.58, 0.91, -2.52], "Ga63": [0.0, -1.82, -2.52], "Ga57": [-1.58, 0.91, -2.52], "Ga113": [1.57, 0.91, 2.55], "Ga127": [0.0, -1.81, 2.55], "Ga121": [-1.57, 0.91, 2.55], "Ga94": [-3.13, 0.02, -0.01], "Ga93": [3.13, 0.02, -0.01], "Ga92": [-1.56, -2.73, -0.01], "Ga83": [1.56, -2.73, -0.01], "Ga81": [-1.58, 2.72, -0.01], "Ga89": [1.58, 2.72, -0.01], "N37": [0.0, 0.0, -3.24]}}, "change of HSE06's formation energy in a cell of twice the area, eV": 0.03}], "to_add_to_HSE06's_formation_energies_eV": {"with Ga from GaN that is in equilibrium with the element N": -1.12}, "agreement_of_the_functionals": {"formation_energies_of_one_sign": "8 of 8"}, "run_times": ["r²SCAN relaxation in our DFT code, 35 runs (319 to 320 atoms): 90 to 741 s each on 16 vCPUs (AMD EPYC, AMD EPYC 9755, Intel Xeon, Intel Xeon 6975P-C, Intel Xeon Platinum 8124M).", "search of the defect's forms with the learned potential PET-MAD, 2 runs (319 atoms): 401 to 420 s each on 16 vCPUs (AMD EPYC).", "r²SCAN single point with a search for lower states in our DFT code, 9 runs (319 to 320 atoms): 120 to 1,028 s each on 32 vCPUs (AMD EPYC, Intel Xeon).", "r²SCAN rough single points on the proposed forms in our DFT code, 4 runs (319 atoms): 192 to 551 s each on 16 vCPUs (AMD EPYC, Intel Xeon).", "r²SCAN relaxation in our DFT code, 27 runs (319 atoms): 145 to 3,245 s each on 32 vCPUs (AMD EPYC, AMD EPYC 9755, Intel Xeon).", "relaxations with a learned potential, and not DFT, 16 runs (319 atoms): 7 to 21 s each on one shared H100.", "HSE06 relaxation in our DFT code, 14 runs (319 to 320 atoms): 226 to 2,123 s each on 32 vCPUs (AMD EPYC, AMD EPYC 9755, Intel Xeon).", "HSE06 single point with a search for lower states in our DFT code (320 atoms): 52 s on one H200.", "HSE06 single point with a search for lower states in our DFT code, 20 runs (319 atoms): 54 to 505 s each on one H100.", "HISS single point with a search for lower states in our DFT code, 8 runs (319 atoms): 67 to 166 s each on one H100.", "HISS single point with a search for lower states in our DFT code (320 atoms): 78 s on one H200.", "TASK single point with a search for lower states in our DFT code, 8 runs (319 atoms): 15 to 50 s each on one H100.", "TASK single point with a search for lower states in our DFT code (320 atoms): 158 s on 32 vCPUs (AMD EPYC).", "HSE06 relaxation in our DFT code (640 atoms): 900 s on 60 vCPUs (AMD EPYC).", "HSE06 relaxation in our DFT code, 8 runs (639 atoms): 52 to 177 s each on one H100."]}